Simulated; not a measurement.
{"formula": "TlIF4", "space_group": "C2/c", "property": "electric field gradients and quadrupole couplings", "method": {"name": "r²SCAN", "program": "dft", "known_error": "In our tests on 74 crystals, 83 quadrupole couplings of various elements lay typically 10% from the measured ones, and within 25% four times in five, though small ones can be far off."}, "notes": ["The gradients are for atoms at rest. Vzz is the tensor's principal value of largest size. A coupling is the size of eQVzz/h, for the isotope's tabulated quadrupole moment Q (Stone, IAEA, INDC(NDS)-0833, 2021). A site's number counts its element's sites in the structure's order.", "Spin–orbit coupling is left out, which can move the gradients at and beside Tl and I. In our tests it moved some heavy elements' by next to nothing, and Bi's in Bi₂Se₃ by over half.", "We haven't compared a gradient at Tl with measurement, so the known error doesn't cover it.", "The remaining notes are on the crystal's structure and ground state.", "The gap of a halide in r²SCAN is typically 25 to 35% too narrow, by our tests."], "caution": "The crystal's structure or ground state is in some doubt; see the notes after the results.", "structure": {"cell": {"a": 13.175, "b": 4.484, "c": 9.19, "beta": 103.6}, "sites": [["Tl", "4e", 0, 0.0911, 0.25], ["I", "4c", 0.25, 0.25, 0], ["F", "8f", 0.131, 0.0203, 0.0557], ["F", "8f", 0.1404, 0.4523, 0.8353]], "relaxed_in": "r²SCAN", "starting_structure": "a calculated one from the Alexandria database"}, "values": {"sites": {"Tl": {"Vzz_1e21_V_per_m2": -3.12, "asymmetry": 0.46}, "I": {"Vzz_1e21_V_per_m2": -222, "asymmetry": 0.01, "Vzz_axis": "at 89° to its shortest bond (to F)", "isotope": "127I", "quadrupole_coupling_size_MHz": 3701, "highest_NQR_line_MHz": 1110}, "F1": {"Vzz_1e21_V_per_m2": 15.1, "asymmetry": 0.26}, "F2": {"Vzz_1e21_V_per_m2": 15.5, "asymmetry": 0.29}}}, "ground_state": {"method": "r²SCAN", "program": "dft", "energy_above_hull_meV_per_atom": 66, "magnetic_order": "none"}, "notes_on_the_results": {"notes": ["Among the atoms of I, Vzz lies along 2 different directions.", "By Löwdin's projections, I's p orbital along the axis of Vzz holds 1.98 electrons, and the two across it 0.67 each on average. These counts move charge from anions to cations, so they compare only between sites with like neighbours, and to about 0.03 electron. In our tests such counts followed large changes of a gradient, but not always those of about 10%.", "The remaining notes are on the crystal's structure and ground state.", "The crystal's relaxation moved far from the starting structure."]}, "run_times": {"this_property": ["r²SCAN single point with electric field gradients (12 atoms, 162 k-points): 17 s on 4 vCPUs (Intel Xeon).", "r²SCAN single point (12 atoms, 162 k-points): 52 s on 4 vCPUs (Intel Xeon).", "Together these used 4.6 vCPU-minutes."]}}